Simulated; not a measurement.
{"case": "Sc in place of Ni at the interface of NiSi₀.₅Ge₀.₅(010) on Si₀.₅Ge₀.₅(001)", "method": "The results below are calculated by density functional theory, and not measured. Each follows the name of its functional. The learned potential PET-MAD relaxed 225 starting structures. From its lowest and undistorted sites, r²SCAN in our DFT code (PAW, 500 eV, Gaussian smearing of 0.1 eV) relaxed 20 to 0.02 eV/Å on a shifted 3×3 k-mesh, and gave the listed sites' values on 5×5. The slab has a dipole correction. Its two ends are held, at the distance that PET-MAD's relaxation or else the clean cell gave, unless r²SCAN's stress across it was over 0.3 GPa and so reset that. HSE06, also in our DFT code, ran on the whole cell at r²SCAN's structures. Its value is its difference from r²SCAN on 3×3, added to r²SCAN's. Taking that on 2×2 instead moves the energies and shifts that are given by up to 0.07 eV. For 3 of HSE06's sites our DFT code warned that a state with a gap or unpaired electrons might lie lower, which wasn't pursued. Band edges are the bulk crystal's in the same functional, placed in the cell by the potential at its atoms. For the lower density, only each region's lowest site, and any undistorted rival of a distorted one, were relaxed again by r²SCAN in a wider cell, with spin where they had it and values on 3×3. The meshes leave a change of under about 0.03 eV between the densities unresolved. A site has spin only where a moment is given. Nothing has spin–orbit coupling.", "check_against_measurements": "This method failed its check against measurements: r²SCAN missed 14 segregation and partition energies at silicides and germanides by 0.46 eV (root mean square), against 0.28 eV for guessing zero, though nearly all of those rest on one study each and about half weren't at equilibrium. Its shifts at the lowest site missed 22 measured changes in the effective barrier, mostly at unknown densities of dopant, by 0.26 eV, against 0.29 eV for guessing no change, and had the right sign for only 11 of the 15 that were 0.1 eV or more. No measurement tested the segregation energy from the semiconductor's interior, which site is lowest, the barriers themselves, or any value in HSE06 or at the lower density.", "numerical_checks": "In 24 cases at contacts, r²SCAN single points in VASP came within 0.08 eV of our DFT code's for one segregation energy each and any shift, and a finer k-mesh moved those by up to 0.04 eV. A longer search found no lower site for that energy but for a form of Se in Si that only a dense sheet can take. A slab thinner by a fifth moved four dopants' energies at one contact by up to 0.07 eV from the semiconductor's interior and 0.13 eV from the metal's.", "limits": "This is one ordered interface at 0 K, with one dopant atom in each cell. It has no steps, dislocations, vacancies, clusters or second phases, which can dominate a real sample, and nothing tests whether so much of the dopant would dissolve.", "interface": "Calculated figures here are r²SCAN's, unless another method is named. NiSi₀.₅Ge₀.₅ (MnP type, with a = 5.21, b = 3.38 and c = 5.72 Å before straining) is laid with its (010) face on Si₀.₅Ge₀.₅(001), and its [1 0 0] direction along the semiconductor's [1 0 0]. The semiconductor has r²SCAN's own lattice, and the contact is strained to fit it, by +6.4% along that direction and −3.0% across it. This orientation was picked because it fits a small cell, and needn't be the one in which a real film grows. The SiGe is an ordered stand-in for the random alloy, in which every atom has two Si and two Ge neighbours. The contact's Si and Ge are ordered too. The Si₀.₅Ge₀.₅ ends in a plane of 2 Ge and 2 Si. The next plane has 2 Si, and the one over it 4 Ni, 2 Si and 2 Ge. At the interface, 2 Si lie off the contact's own sites, and are counted with it. The bonds from the semiconductor to the contact, up to 1.2 times the sum of the covalent radii, are 4 Si–Ni of 2.39 to 2.43 Å, 2 Ge–Si of 2.46 Å, 2 Ge–Ni of 2.46 Å and 2 Si–Si of 2.36 to 2.37 Å. The slab has 29 Å of the semiconductor under 16 Å of the contact. The contact's far face is held on the strained crystal's sites, and is bare. Hydrogen closes every bond of the semiconductor's far face. The learned potential PET-MAD searched over where each crystal ends and how the two lie, with single atoms of Ni and Si added or removed, and r²SCAN relaxed 10 of its lowest structures. The lowest of those was taken. Short anneals with that potential then found no lower arrangement of the same atoms. The search may have missed a lower structure, and kept only abrupt ones, so any mixing or further reaction of the two crystals is left out. The structure wasn't compared with a measured one.", "definitions": "The segregation energy is that of the cell with Sc on the lowest site found at the interface, less that with it on the lowest found in one side's interior, both in place of Ni. It is negative where the dopant prefers the interface, which reaches from about 3.8 Å under the boundary to 4.1 Å over it. The boundary is the height at which Si₀.₅Ge₀.₅, below, meets NiSi₀.₅Ge₀.₅. The energies in sites count from that lowest site at the interface. Every cell is neutral and has one dopant, so in an interior too the dopants form a sheet. Its carriers can pass to the other side, 1 to 2 nm away, so that reference isn't a bulk crystal's at a set Fermi level. The shift is the doped cell's barrier for electrons less the clean cell's, from the electrostatic potential at the deep atoms of each side, so that it includes any band bending in the first 1 to 2 nm. The barrier for holes changes by as much the other way. A barrier lies between the Fermi level and a band edge of bulk Si₀.₅Ge₀.₅, and is negative where the Fermi level is in that band. Sc was also tried in place of Ge or Si or as an interstitial, with DFT only where the potential put that near the lowest. Sites that replace different atoms are compared at the chemical potentials that the crystals Si, Ge and Ni₂SiGe set.", "warnings": ["Some of these results are doubtful; see the notes after them."], "dopant_density_in_1e14_per_cm2": 1.62, "segregation_energy_eV": {"from the interior of NiSi₀.₅Ge₀.₅": {"r2SCAN": -1.51, "HSE06": -1.55}}, "electron_barrier_shift_eV": {"r2SCAN": -0.13, "HSE06": -0.17}, "lowest_site_at_the_interface": {"relaxed_in": "r2SCAN", "place": "the second atomic layer of NiSi₀.₅Ge₀.₅", "sort": "in place of Ni", "height_over_the_boundary_A": 1.2, "neighbours": "3 Ge at 2.62 to 2.72 Å, 6 Si at 2.63 to 3.09 Å and 4 Ni at 2.81 to 3.34 Å", "replaces_atom": 99, "moved_off_that_site_A": 0.9, "largest_move_of_another_atom_A": 0.9}, "barriers_eV": {"r2SCAN": {"clean": {"for electrons": 0.54, "for holes": 0.06}, "doped": {"for electrons": 0.41, "for holes": 0.19}}, "HSE06": {"clean": {"for electrons": 0.73, "for holes": 0.19}, "doped": {"for electrons": 0.56, "for holes": 0.36}}}, "at_a_lower_density_in_r2SCAN": {"dopant_density_in_1e14_per_cm2": 0.81, "segregation_energy_eV": {"from the interior of NiSi₀.₅Ge₀.₅": -1.39}, "electron_barrier_shift_eV": -0.06, "neighbours_at_the_interface": "3 Ge at 2.62 to 2.75 Å, 6 Si at 2.62 to 3.07 Å and 3 Ni at 2.78 to 3.16 Å"}, "over_all_sorts_of_site_in_r2SCAN": {"lowest_sort": {"at the interface": "in place of Ge", "inside Si₀.₅Ge₀.₅": "as an interstitial", "inside NiSi₀.₅Ge₀.₅": "in place of Ge"}, "segregation_energy_eV": {"from the interior of Si₀.₅Ge₀.₅": -2.81, "from the interior of NiSi₀.₅Ge₀.₅": -0.24}, "electron_barrier_shift_eV": 0.07}, "sites": [{"relaxed_in": "r2SCAN", "place": "the interior of Si₀.₅Ge₀.₅", "sort": "in place of Si", "height_over_the_boundary_A": -15.7, "neighbours": "2 Si at 2.60 Å and 2 Ge at 2.66 Å", "replaces_atom": 44, "moved_off_that_site_A": 0.4, "moment_muB": {"r2SCAN": 0.7}, "counts_as_the_interface": false, "energy_eV": {"r2SCAN": 2.86}}, {"relaxed_in": "r2SCAN", "place": "the interior of Si₀.₅Ge₀.₅", "sort": "as an interstitial", "height_over_the_boundary_A": -12.9, "neighbours": "6 Ge at 2.56 to 2.91 Å and 4 Si at 2.57 to 2.87 Å", "moment_muB": {"r2SCAN": 0.6}, "counts_as_the_interface": false, "energy_eV": {"r2SCAN": 2.8}, "raises_the_upper_ends_levels_against_the_lowers_by_eV": {"r2SCAN": 0.54}}, {"relaxed_in": "r2SCAN", "place": "the second atomic layer of NiSi₀.₅Ge₀.₅", "sort": "in place of Ni", "height_over_the_boundary_A": 1.2, "neighbours": "3 Ge at 2.58 to 2.73 Å, 3 Si at 2.63 to 2.91 Å and 3 Ni at 2.88 to 3.16 Å", "replaces_atom": 96, "moved_off_that_site_A": 0.5, "counts_as_the_interface": true, "energy_eV": {"r2SCAN": 0.53}, "electron_barrier_shift_eV": {"r2SCAN": 0.03}}, {"relaxed_in": "r2SCAN", "place": "the second atomic layer of NiSi₀.₅Ge₀.₅", "sort": "in place of Ni", "height_over_the_boundary_A": 1.2, "neighbours": "3 Ge at 2.62 to 2.72 Å, 6 Si at 2.63 to 3.09 Å and 4 Ni at 2.81 to 3.34 Å", "replaces_atom": 99, "moved_off_that_site_A": 0.9, "largest_move_of_another_atom_A": 0.9, "counts_as_the_interface": true, "energy_eV": {"r2SCAN": 0.0, "HSE06": 0.0}, "electron_barrier_shift_eV": {"r2SCAN": -0.13, "HSE06": -0.17}}, {"relaxed_in": "r2SCAN", "place": "the third atomic layer of NiSi₀.₅Ge₀.₅", "sort": "in place of Ge", "height_over_the_boundary_A": 3.3, "neighbours": "7 Ni at 2.60 to 3.13 Å, 4 Si at 2.76 to 3.20 Å and 3 Ge at 2.93 to 3.28 Å", "replaces_atom": 101, "counts_as_the_interface": true, "energy_eV": {"r2SCAN": -0.01, "HSE06": 0.18}, "electron_barrier_shift_eV": {"r2SCAN": 0.07, "HSE06": 0.1}}, {"relaxed_in": "r2SCAN", "place": "the interior of NiSi₀.₅Ge₀.₅", "sort": "in place of Ni", "height_over_the_boundary_A": 8.2, "neighbours": "3 Si at 2.57 to 2.64 Å, 3 Ge at 2.64 to 2.69 Å and 8 Ni at 2.76 to 3.34 Å", "replaces_atom": 131, "largest_move_of_another_atom_A": 0.7, "counts_as_the_interface": false, "energy_eV": {"r2SCAN": 1.51, "HSE06": 1.55}}, {"relaxed_in": "r2SCAN", "place": "the interior of NiSi₀.₅Ge₀.₅", "sort": "in place of Ni", "height_over_the_boundary_A": 8.2, "neighbours": "3 Si at 2.60 to 2.61 Å, 4 Ge at 2.62 to 3.22 Å and 6 Ni at 2.64 to 3.30 Å", "replaces_atom": 134, "counts_as_the_interface": false, "energy_eV": {"r2SCAN": 1.78}}, {"relaxed_in": "r2SCAN", "place": "the interior of NiSi₀.₅Ge₀.₅", "sort": "in place of Ge", "height_over_the_boundary_A": 8.2, "neighbours": "7 Ni at 2.55 to 2.99 Å, 4 Ge at 2.91 to 3.20 Å and 4 Si at 2.92 to 3.19 Å", "replaces_atom": 138, "counts_as_the_interface": false, "energy_eV": {"r2SCAN": 0.23}}], "change_in_an_electrons_potential_energy": {"about": "In r²SCAN, with the dopant on that lowest site: the median over the other atoms in slices of 4 Å, against the deep atoms of Si₀.₅Ge₀.₅.", "height_over_the_boundary_A": [-29, -25, -22, -19, -14, -10, -6, -2, 2, 6, 10, 14, 16], "eV": [0.0, 0.0, 0.0, 0.0, 0.0, 0.0, -0.01, -0.01, 0.16, 0.14, 0.13, 0.13, 0.13]}, "structures": {"about": "Cartesian positions in Å, both relaxed in r²SCAN. The doped one has the lowest site at the interface, and began from PET-MAD's relaxed structure. Atoms count from 1.", "cell": [[5.5488, 5.5488, 0.0], [-5.5488, 5.5488, 0.0], [0.0, 0.0, 60.2938]], "boundary_z": 37.36, "held_atoms": [1, 2, 3, 5, 17, 18, 19, 21, 33, 34, 35, 36, 37, 38, 39, 40, 147, 148, 149, 150, 151, 152, 153, 154, 171, 172, 173, 174, 175, 176, 177, 178], "clean": ["Si -1.590 3.885 7.855", "Ge 1.138 6.714 7.809", "Si -0.009 8.303 9.163", "Si -1.347 6.919 10.535", "Ge -2.717 5.565 9.111", "Ge -4.166 4.169 10.511", "Si -0.037 11.057 11.913", "Si -1.368 9.674 13.301", "Ge -2.756 8.297 11.906", "Ge 1.344 1.359 13.294", "Si -0.036 2.744 14.689", "Si 4.181 6.907 16.076", "Ge 2.797 5.523 14.682", "Ge 1.349 4.136 16.073", "Si -0.036 5.521 17.464", "Ge -2.752 2.748 17.463", "Si -1.590 9.435 7.854", "Ge 1.139 1.164 7.810", "Si -0.009 2.753 9.164", "Si -1.348 1.370 10.536", "Ge 2.831 5.565 9.110", "Ge 1.383 4.169 10.510", "Si -0.037 5.508 11.912", "Si -1.368 4.126 13.301", "Ge 2.793 8.297 11.907", "Ge 1.344 6.908 13.294", "Si -0.036 8.292 14.689", "Si -1.368 6.907 16.076", "Ge -2.752 5.523 14.682", "Ge 1.349 9.684 16.073", "Si 5.512 5.521 17.464", "Ge -2.752 8.297 17.463", "H -2.657 2.882 7.624", "H -1.137 4.275 6.495", "H 0.102 5.608 7.579", "H 1.543 7.179 6.412", "H -2.655 8.431 7.624", "H -1.137 9.824 6.493", "H -5.445 5.607 7.578", "H 1.546 1.631 6.413", "Si -1.367 4.136 18.853", "Ge 1.347 6.911 18.852", "Si -0.037 8.299 20.242", "Si -1.368 6.912 21.629", "Ge -2.753 5.524 20.241", "Ge 1.348 9.687 21.631", "Si 5.511 5.527 23.019", "Si -1.368 9.689 24.408", "Ge -2.752 8.299 23.020", "Ge 1.347 1.365 24.409", "Si -0.036 2.755 25.797", "Si -1.370 1.367 27.179", "Ge 2.793 5.524 25.797", "Ge 1.348 4.139 27.194", "Si -0.043 5.535 28.571", "Ge -2.749 2.747 28.579", "Si -1.367 9.684 18.853", "Ge 1.347 1.362 18.852", "Si -0.037 2.750 20.242", "Si -1.368 1.363 21.629", "Ge 2.796 5.524 20.241", "Ge 1.348 4.138 21.631", "Si -0.038 5.527 23.019", "Si -1.368 4.140 24.408", "Ge -2.752 2.750 23.020", "Ge 1.347 6.914 24.409", "Si -0.036 8.304 25.797", "Si -1.370 6.916 27.179", "Ge -2.756 5.525 25.797", "Ge 1.348 9.688 27.194", "Si 5.505 5.535 28.571", "Ge -2.749 8.296 28.579", "Si -1.367 4.146 29.961", "Ge 1.342 6.914 29.967", "Si -0.027 8.324 31.353", "Si -1.376 6.922 32.689", "Ge -2.772 5.510 31.353", "Ge 1.355 9.680 32.797", "Si 5.473 5.579 34.106", "Si -1.346 9.719 35.506", "Ge -2.712 8.254 34.162", "Ge 1.330 1.344 35.553", "Ge 2.514 5.207 36.939", "Si -1.367 9.695 29.961", "Ge 1.342 1.365 29.967", "Si -0.027 2.775 31.354", "Si -1.376 1.373 32.690", "Ge 2.777 5.510 31.353", "Ge 1.355 4.131 32.797", "Si -0.076 5.579 34.106", "Si -1.345 4.170 35.506", "Ge -2.712 2.705 34.162", "Ge 1.329 6.893 35.553", "Si 0.126 8.510 36.950", "Ge -3.035 5.207 36.939", "Ni 1.538 3.788 38.689", "Ni -1.284 6.700 40.695", "Ni 1.530 6.017 40.665", "Ni -1.062 8.659 39.070", "Si -2.990 7.413 39.230", "Ge 3.211 4.427 40.534", "Si 0.555 8.156 40.624", "Ge -0.123 5.308 39.091", "Ni 1.555 3.832 42.319", "Ni -1.299 6.717 43.904", "Ni 1.560 6.010 43.958", "Ni -1.167 8.699 42.245", "Si -2.988 7.287 42.316", "Ge 3.292 4.428 43.939", "Si 0.515 8.112 43.940", "Ge -0.180 5.383 42.304", "Ni 1.538 9.337 38.689", "Ni 4.265 6.700 40.695", "Ni -4.019 6.016 40.665", "Ni -1.062 3.110 39.070", "Si 2.559 7.413 39.230", "Ge -2.337 4.427 40.534", "Si 0.555 2.607 40.624", "Ge -0.123 10.857 39.092", "Ni 1.555 9.380 42.319", "Ni 4.250 6.717 43.904", "Ni -3.989 6.010 43.958", "Ni -1.167 3.150 42.245", "Si 2.561 7.287 42.317", "Ge -2.257 4.428 43.939", "Si 0.515 2.564 43.940", "Ge 5.369 5.383 42.304", "Si 0.126 2.961 36.950", "Si -1.284 6.764 37.699", "Si 4.265 6.764 37.699", "Ni 1.523 3.834 45.580", "Ni -1.302 6.710 47.252", "Ni 1.559 6.010 47.202", "Ni -1.153 8.676 45.592", "Si -2.967 7.288 45.583", "Ge 3.282 4.439 47.228", "Si 0.526 8.109 47.226", "Ge -0.205 5.415 45.582", "Ni 1.542 3.829 48.861", "Ni -1.299 6.710 50.478", "Ni 1.558 6.006 50.496", "Ni -1.157 8.685 48.873", "Si -2.993 7.278 48.860", "Ge 3.280 4.440 50.534", "Si 0.532 8.105 50.523", "Ge -0.179 5.393 48.862", "Ni 1.543 3.827 52.151", "Ni -1.289 6.707 53.794", "Ni 1.575 6.005 53.794", "Ni -1.142 8.674 52.151", "Si -2.969 7.275 52.151", "Ge 3.293 4.431 53.794", "Si 0.537 8.106 53.794", "Ge -0.176 5.402 52.151", "Ni 1.523 9.382 45.580", "Ni 4.247 6.710 47.252", "Ni -3.990 6.010 47.202", "Ni -1.153 3.127 45.592", "Si 2.582 7.288 45.583", "Ge -2.267 4.439 47.228", "Si 0.526 2.560 47.226", "Ge 5.344 5.415 45.582", "Ni 1.542 9.377 48.861", "Ni 4.250 6.710 50.478", "Ni -3.991 6.006 50.496", "Ni -1.157 3.136 48.873", "Si 2.555 7.278 48.860", "Ge -2.269 4.440 50.534", "Si 0.532 2.556 50.523", "Ge 5.370 5.393 48.862", "Ni 1.543 9.376 52.151", "Ni 4.260 6.707 53.794", "Ni -3.974 6.005 53.794", "Ni -1.142 3.126 52.151", "Si 2.580 7.275 52.151", "Ge -2.255 4.431 53.794", "Si 0.537 2.557 53.794", "Ge 5.373 5.402 52.151"], "doped": ["Si -1.590 3.885 7.742", "Ge 1.138 6.714 7.696", "Si -0.009 8.303 9.050", "Si -1.332 6.899 10.422", "Ge -2.717 5.565 8.998", "Ge -4.151 4.149 10.398", "Si -0.026 11.023 11.799", "Si -1.346 9.624 13.188", "Ge -2.746 8.263 11.794", "Ge 1.366 1.308 13.181", "Si -0.017 2.681 14.577", "Si 4.211 6.828 15.964", "Ge 2.816 5.460 14.570", "Ge 1.380 4.056 15.961", "Si -0.008 5.430 17.352", "Ge -2.724 2.657 17.352", "Si -1.590 9.435 7.740", "Ge 1.139 1.164 7.697", "Si -0.009 2.753 9.050", "Si -1.332 1.350 10.422", "Ge 2.831 5.565 8.997", "Ge 1.398 4.149 10.397", "Si -0.026 5.474 11.799", "Si -1.346 4.075 13.188", "Ge 2.803 8.262 11.794", "Ge 1.366 6.857 13.181", "Si -0.017 8.229 14.577", "Si -1.337 6.828 15.964", "Ge -2.732 5.460 14.570", "Ge 1.381 9.604 15.961", "Si 5.542 5.429 17.351", "Ge -2.724 8.206 17.351", "H -2.657 2.882 7.511", "H -1.137 4.275 6.382", "H 0.102 5.608 7.466", "H 1.543 7.179 6.299", "H -2.655 8.431 7.510", "H -1.137 9.824 6.380", "H -5.445 5.607 7.465", "H 1.546 1.631 6.300", "Si -1.327 4.028 18.742", "Ge 1.388 6.803 18.741", "Si 0.002 8.179 20.131", "Si -1.319 6.777 21.520", "Ge -2.715 5.405 20.131", "Ge 1.397 9.551 21.521", "Si 5.558 5.379 22.911", "Si -1.310 9.525 24.301", "Ge -2.705 8.152 22.911", "Ge 1.405 1.202 24.301", "Si 0.019 2.581 25.690", "Si -1.303 1.178 27.074", "Ge 2.849 5.351 25.690", "Ge 1.413 3.950 27.087", "Si 0.022 5.332 28.473", "Ge -2.685 2.547 28.475", "Si -1.327 9.576 18.741", "Ge 1.388 1.253 18.740", "Si 0.002 2.629 20.130", "Si -1.318 1.227 21.519", "Ge 2.834 5.404 20.130", "Ge 1.398 4.000 21.519", "Si 0.010 5.377 22.907", "Si -1.309 3.976 24.297", "Ge -2.704 2.603 22.909", "Ge 1.407 6.747 24.296", "Si 0.022 8.124 25.685", "Si -1.300 6.722 27.071", "Ge -2.698 5.349 25.687", "Ge 1.418 9.492 27.078", "Si 5.575 5.326 28.455", "Ge -2.682 8.093 28.465", "Si -1.292 3.925 29.864", "Ge 1.417 6.702 29.867", "Si 0.039 8.101 31.253", "Si -1.295 6.691 32.603", "Ge -2.696 5.288 31.256", "Ge 1.420 9.457 32.694", "Si 5.560 5.334 34.054", "Si -1.243 9.423 35.437", "Ge -2.649 8.004 34.083", "Ge 1.394 1.122 35.501", "Ge 2.606 5.035 36.868", "Si -1.290 9.476 29.847", "Ge 1.427 1.136 29.845", "Si 0.054 2.521 31.232", "Si -1.278 1.113 32.588", "Ge 2.857 5.280 31.240", "Ge 1.453 3.859 32.656", "Si 0.008 5.268 33.954", "Si -1.255 3.891 35.388", "Ge -2.617 2.474 34.012", "Ge 1.463 6.571 35.327", "Si 0.318 8.090 36.758", "Ge -2.860 4.997 36.817", "Ni 1.473 3.706 38.558", "Ni -1.295 6.840 40.459", "Ni 1.379 6.124 40.842", "Sc -1.224 9.280 38.529", "Si -3.167 7.340 39.137", "Ge 2.934 4.432 40.642", "Si 0.589 8.291 40.539", "Ge -0.055 5.276 39.139", "Ni 1.420 3.944 42.390", "Ni -1.310 6.801 43.962", "Ni 1.526 6.068 43.905", "Ni -1.051 8.751 42.187", "Si -2.903 7.504 42.377", "Ge 3.288 4.467 43.909", "Si 0.509 8.178 43.945", "Ge -0.365 5.475 42.280", "Ni 1.576 9.061 38.430", "Ni 4.436 6.489 40.403", "Ni -3.908 6.153 40.972", "Ni -1.077 3.101 39.112", "Si 2.551 7.317 39.347", "Ge -2.416 4.412 40.506", "Si 0.541 2.644 40.686", "Ge 0.733 11.140 38.870", "Ni 1.577 9.442 42.335", "Ni 4.224 6.745 43.930", "Ni -3.996 6.094 43.869", "Ni -1.183 3.150 42.222", "Si 2.571 7.350 42.317", "Ge -2.270 4.489 43.945", "Si 0.456 2.612 43.964", "Ge 5.349 5.435 42.277", "Si 0.140 2.708 36.905", "Si -1.326 6.633 37.765", "Si 4.310 6.600 37.903", "Ni 1.517 3.879 45.570", "Ni -1.317 6.742 47.232", "Ni 1.543 6.041 47.223", "Ni -1.179 8.735 45.611", "Si -3.005 7.317 45.577", "Ge 3.266 4.483 47.233", "Si 0.517 8.140 47.223", "Ge -0.201 5.453 45.577", "Ni 1.532 3.852 48.869", "Ni -1.302 6.723 50.485", "Ni 1.555 6.019 50.487", "Ni -1.163 8.708 48.861", "Si -2.993 7.307 48.865", "Ge 3.279 4.449 50.535", "Si 0.523 8.118 50.520", "Ge -0.198 5.419 48.857", "Ni 1.543 3.827 52.151", "Ni -1.289 6.707 53.794", "Ni 1.575 6.005 53.794", "Ni -1.142 8.674 52.151", "Si -2.969 7.275 52.151", "Ge 3.293 4.431 53.794", "Si 0.537 8.106 53.794", "Ge -0.176 5.402 52.151", "Ni 1.511 9.425 45.587", "Ni 4.235 6.749 47.231", "Ni -4.003 6.043 47.227", "Ni -1.183 3.177 45.602", "Si 2.547 7.312 45.576", "Ge -2.286 4.474 47.237", "Si 0.522 2.596 47.215", "Ge 5.357 5.461 45.570", "Ni 1.528 9.401 48.868", "Ni 4.245 6.723 50.487", "Ni -3.994 6.018 50.486", "Ni -1.160 3.158 48.865", "Si 2.555 7.308 48.864", "Ge -2.271 4.448 50.535", "Si 0.524 2.568 50.522", "Ge 5.351 5.423 48.856", "Ni 1.543 9.376 52.151", "Ni 4.260 6.707 53.794", "Ni -3.974 6.005 53.794", "Ni -1.142 3.126 52.151", "Si 2.580 7.275 52.151", "Ge -2.255 4.431 53.794", "Si 0.537 2.557 53.794", "Ge 5.373 5.402 52.151"]}, "notes_on_the_results": {"warnings": ["On some of the other sites r²SCAN's Fermi level reaches a band edge, which limits their shifts.", "The cell is so narrow that on a main site, in r²SCAN, Sc presses one of its neighbours to 2.42 Å from one of its copy's, against 3.41 Å in the clean cell. So the results may be far from a lone dopant's.", "Inside NiSi₀.₅Ge₀.₅, r²SCAN puts Sc 1.28 eV lower in place of Ge, so the main value from there isn't counted from its lowest site."]}, "run_times": ["r²SCAN relaxation in our DFT code, 28 runs (178 to 179 atoms): 299 to 844 s each on 16 vCPUs (AMD EPYC).", "search of the dopant's sites with the learned potential PET-MAD (178 atoms): 638 s on 16 vCPUs (AMD EPYC).", "r²SCAN single point in our DFT code, 18 runs (2 to 178 atoms): 5 to 666 s each on 16 vCPUs (AMD EPYC).", "r²SCAN single point in our DFT code, 7 runs (178 to 356 atoms): 425 to 746 s each on 32 vCPUs (AMD EPYC).", "r²SCAN relaxation in our DFT code, 7 runs (178 to 356 atoms): 300 to 1,015 s each on 32 vCPUs (AMD EPYC).", "run in our DFT code that needed a larger machine (179 atoms): 759 s on 32 vCPUs (AMD EPYC).", "r²SCAN single point in our DFT code (179 atoms): 972 s on 60 vCPUs (Intel Xeon).", "HSE06 single point in our DFT code, 4 runs (178 atoms): 730 to 751 s each on 60 vCPUs (Intel Xeon).", "HSE06 single point in our DFT code, 4 runs (178 atoms): 232 to 282 s each on 32 vCPUs (AMD EPYC).", "HSE06 single point in our DFT code, 2 runs (2 atoms): 6 to 7 s each on 16 vCPUs (AMD EPYC).", "HSE06 single point in our DFT code (8 atoms): 100 s on 16 vCPUs (AMD EPYC).", "r²SCAN band edges of a bulk crystal in our DFT code, 2 runs (4 atoms): 8 to 9 s each on 16 vCPUs (AMD EPYC).", "HSE06 band edges of a bulk crystal in our DFT code (4 atoms): 20 s on 16 vCPUs (AMD EPYC)."]}